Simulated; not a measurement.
{"formula": "BaLaTe2", "space_group": "P6_3/mmc", "property": "plasma frequency and Fermi velocity", "method": {"name": "r²SCAN+rVV10", "program": "The DFT code and BoltzTraP2 26.3.1", "known_error": "In our tests on 28 metals, its plasma frequencies missed the measured ones by 13% in the median and were mostly too high, most of all in the magnets Fe and FeSn, at 1.7 and 2.6 times the measured."}, "notes": ["BoltzTraP2 interpolated the bands from 176 irreducible k-points. The sums over the Fermi surface are at 300 K, without spin–orbit coupling. The plasma frequency is Drude's, unscreened. All electrons are taken to have one mean free path λ, which isn't calculated. Correlations that make electrons heavier are left out."], "caution": "The crystal's structure or ground state is in some doubt; see the notes after the results.", "structure": {"cell": {"a": 4.654, "c": 16.069}, "sites": [["Ba", "2c", "1/3", "2/3", 0.25], ["La", "2a", 0, 0, 0], ["Te", "4f", "1/3", "2/3", 0.6143]], "relaxed_in": "r²SCAN+rVV10", "starting_structure": "a calculated one from the Alexandria database"}, "values": {"plasma_frequency_eV": 3.1, "rms_fermi_velocity_1e5_m_per_s": 5.09, "resistivity_times_mean_free_path_1e-16_ohm_m2": 27.2, "lowest_plasma_frequency_eV": 2.91, "highest_plasma_frequency_eV": 3.44, "resistivity_times_mean_free_path_along_best_axis_1e-16_ohm_m2": 22.2, "resistivity_times_mean_free_path_along_worst_axis_1e-16_ohm_m2": 30.7}, "ground_state": {"method": "r²SCAN+rVV10", "program": "dft", "energy_above_hull_meV_per_atom": 50, "magnetic_order": "none"}, "notes_on_the_results": {"notes": ["The plasma frequency is 2.91 eV in the ab plane and 3.44 along c, with a root mean square of 3.10. On their own k-mesh, these sums have 0.53 states per eV and atom at the Fermi level.", "The resistivity times λ is 30.7 × 10⁻¹⁶ Ω m² in the ab plane and 22.2 along c, with a harmonic mean of 27.2.", "The remaining notes are on the crystal's structure and ground state.", "Another structure of this formula, one from Alexandria in space group R-3m, lies 23 meV per atom below the crystal."]}, "run_times": {"this_property": ["r²SCAN+rVV10 single point with band energies (8 atoms, 243 k-points, bands at 28 k-points): 25 s on 4 vCPUs (Intel Xeon).", "r²SCAN+rVV10 single point with band energies, 4 runs (8 atoms, 243 k-points): from 11 s (bands at 72 k-points) to 16 s (bands at 176 k-points) on 16 vCPUs, summing to 49 s.", "BoltzTraP2, band interpolation and Boltzmann transport, 3 runs (8 atoms, 4 bands): from 3 s (28 irreducible k-points) to 3 s (176 irreducible k-points) on 4 vCPUs (AMD EPYC), summing to 9 s.", "Together these used 15 vCPU-minutes."]}}